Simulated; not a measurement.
{"film": "amorphous InGaZnO₄ of low density (5.53 g/cm³)", "defect": "one H in an oxygen vacancy", "method": "Plane-wave PAW DFT in VASP 6.6.1, with the potentials In_d, Ga_d_GW, Zn, O and H, at 450 eV, in a periodic amorphous cell of about 72 metal atoms, made self-consistent at the one k-point (¼, ¼, ¼). Each run begins with a rough one in PBEsol, which in a charged cell gives a BRMIX warning, as it starts from neutral atoms. Every run is a single point at a structure that r²SCAN relaxed in our DFT code, in a cell that a learned potential had quenched. A defect's structure is a minimum from a search about one site. It needn't be the lowest there, nor its charge the stable one. The cell has one defect for about 100 O, and a uniform background cancels any charge. Its O are matched to the perfect film's by the least movement, which also names any vacant site, and a distance from the defect is from the nearest of that site and its H. r²SCAN and LAK are meta-GGAs, and HSE06 is a screened hybrid. A quadrupole coupling, as NMR sees it, is C_Q = eQV_zz/h, where V_zz is the largest principal value in size of the electric field gradient at the nucleus, with the atoms at rest and no spin. η is that tensor's asymmetry, from 0 to 1, and near 1 the sign of C_Q means little. Q is 2.85783 for ²H, −25.58 for ¹⁷O, 772 for ¹¹⁵In, 107 for ⁷¹Ga and 122 for ⁶⁷Zn, in mb (Pyykkö, Mol. Phys. 116, 1328, 2018), the last good to 8%. The cores are frozen, so their polarisation is left out. The atoms described are any H, any hydroxyl's O, the nearest metal to any H on metal and, where electrons are trapped, the nearby metal or pair of metals whose spheres gain most s electrons in r²SCAN. Beside an H, those must also match the metals that hold the electrons in our DFT code. If that leaves no O or no metal, the most changed one is added, which is that within 4 Å whose 1s level the defect moves most, up or down. In, Ga and Zn count as bonded to O within 2.65, 2.35 and 2.5 Å, and to H within 2.45, 2.2 and 2.25, and H to O within 1.3.", "film's_making": "The film is modelled by 8 cubic, periodic and stoichiometric cells of 168 atoms, with no surface and no hydrogen of their own. A learned potential cooled each from a melt, at 10 K/ps from 1,900 to 700 K, in a swollen box that it then released, which left it less dense, with wider voids. r²SCAN relaxed the cells to zero pressure, though a cube keeps a shear stress of about 1 GPa, and aged them: it put a vacancy (neutral, and +2) or a proton at each O, or a hydride beside each metal atom, relaxed, undid that and relaxed again, and kept any form that was over 0.04 eV lower with no O–O or metal–metal bond. A wider search can still find lower ones. A sputtered or ALD film isn't made so, and its structure may differ.", "known_errors": "Against PySCF's r²SCAN with all electrons in 11 small molecules, the gradients at In, Ga and Zn were on average 10 to 12% too small with the usual potentials, and 2 to 4% with semicore ones, which free the next s and p shells. With either they were about 4% too small at O, and 3% too large at H. In four cells of amorphous InGaZnO₄, semicore potentials raised In's by 10%, Ga's by 9% and Zn's by 4%. No value here is corrected for that. In five defects' cells with the usual potentials, a cutoff of 600 eV or four k-points moved an element's in r²SCAN by under 1% on average. No larger cell was tried, and no second code has repeated a film.", "lab_check": "Against seven measured couplings of Zn, Ga and O in crystalline oxides and hydroxides, r²SCAN's median miss was 20%, which misses our bar of 15%, LAK's 20% and HSE06's 18%. r²SCAN's were 20 to 26% too small at three Ga, 43% at the one Zn, and up to 17% too large at three O. With semicore potentials, which we tried afterwards, its median miss was 18%. We found none at In or H, or in a film.", "series": "Quadrupole couplings: single H atoms in oxygen vacancies in amorphous InGaZnO₄ of low density (5.53 g/cm³)", "cell": {"name": "cell 5, site 166", "atoms_with_no_defect": "In24 Ga24 Zn24 O96", "side_Å": 13.09, "film's_density_g/cm³": 5.53}, "charge": "+1", "hydrogen_is": "H on metal", "metals_about_the_vacant_site_in_the_perfect_film": "GaZn3", "atoms_within_4_Å_of_the_defect_or_described_below,_by_their_numbers_in_this_cell,_xyz_in_Å": "the vacant site: 0.04 -0.24 -0.30; H 167: 0.00 0.00 0.00; Ga 43: 0.66 -0.42 1.53; Zn 57: -0.86 1.47 0.51; O 116: 0.16 1.26 2.32; Zn 59: 0.97 1.18 -2.34; O 120: 2.50 0.21 0.88; O 145: -1.14 -1.02 2.24; O 79: -2.69 0.71 0.26; O 97: 0.25 -0.28 -3.31; Zn 69: -2.81 -0.97 1.09; O 163: 1.91 2.33 -1.05; O 157: 1.70 -1.71 2.36; O 136: -1.03 3.22 -0.07; Zn 52: -0.27 -3.34 -1.72; O 112: 1.57 -2.78 -2.12; O 141: 0.17 -3.72 0.08; Ga 37: 2.99 1.92 0.39; O 144: -2.44 1.07 -2.72; Zn 62: 2.09 -3.39 -0.36; Ga 36: 1.76 -1.51 -3.39; O 110: 2.70 0.18 -2.92; Zn 53: -1.62 -0.51 -3.71; O 77: -1.55 -2.56 -2.94; In 4: -1.45 0.65 3.58; Ga 34: -3.61 0.74 -1.41; Ga 39: 3.39 -1.32 1.53", "nuclei": [{"nucleus": "²H of atom 167", "is": "an H on metal", "neighbours_(and_how_many_O_each_metal_has)": "Ga at 1.72 Å (4 O), Zn at 1.78 Å (3 O); nearest O at 2.64 and 2.66 Å", "C_Q_MHz": {"r²SCAN": -0.036, "LAK": -0.037, "HSE06": -0.037}, "η": {"r²SCAN": 0.9, "LAK": 0.92, "HSE06": 0.89}}, {"nucleus": "¹⁷O of atom 112", "is": "the most changed O within 4 Å", "neighbours_(and_how_many_O_each_metal_has)": "Ga at 1.81 Å (5 O), Zn at 1.93 Å (4 O), Zn at 1.96 Å (4 O)", "from_the_defect_Å": 3.48, "in_the_perfect_film": "Ga at 1.83 Å (5 O), Zn at 1.96 Å (4 O), Zn at 2.03 Å (4 O), Zn at 2.23 Å (4 O)", "moved_from_there_Å": 0.25, "in_the_perfect_film_in_r²SCAN": {"C_Q_MHz": -2.38, "η": 0.58}, "C_Q_MHz": {"r²SCAN": -3.52, "LAK": -3.2, "HSE06": -3.75}, "η": {"r²SCAN": 0.85, "LAK": 0.82, "HSE06": 0.84}}, {"nucleus": "⁷¹Ga of atom 43", "is": "the nearest metal to an H on metal", "neighbours": "O at 1.86, 1.91, 2.02 and 2.05 Å; H at 1.72 Å; nearest metal Zn at 2.63 Å", "from_the_defect_Å": 1.72, "in_the_perfect_film": "O at 1.86, 1.91, 1.91, 2.06 and 2.07 Å; nearest metal Zn at 2.71 Å", "moved_from_there_Å": 0.1, "in_the_perfect_film_in_r²SCAN": {"C_Q_MHz": -19.1, "η": 0.41}, "C_Q_MHz": {"r²SCAN": -20.3, "LAK": -20.5, "HSE06": -21.2}, "η": {"r²SCAN": 0.37, "LAK": 0.36, "HSE06": 0.38}}], "other_atoms_within_4_Å": {"columns": "the atom (and its neighbours), its distance from the defect in Å, C_Q in MHz in the perfect film in r²SCAN, the same here in r²SCAN, LAK and HSE06, and η here in r²SCAN", "rows": ["Zn 57 (3 O and 1 H, was 4 O) 1.78 26.9 28.7 29.1 29.0 0.79", "O 116 (InGaZn2) 2.64 2.06 1.70 1.63 1.72 0.56", "Zn 59 (4 O, was 5 O) 2.65 -32.1 39.4 40.3 40.0 0.76", "O 120 (Ga3) 2.66 4.78 4.86 4.48 5.09 0.73", "O 145 (InGaZn2) 2.71 2.57 2.73 2.65 2.78 0.47", "O 79 (InGaZn2) 2.80 -1.65 1.62 1.53 1.60 0.64", "O 97 (GaZn2, was GaZn3) 3.02 3.63 3.66 3.38 3.80 0.12", "Zn 69 (3 O) 3.16 48.2 46.8 47.4 47.5 0.80", "O 163 (InGaZn) 3.19 4.98 5.07 4.73 5.26 0.52", "O 157 (Ga2Zn) 3.38 5.74 5.36 4.98 5.58 0.16", "O 136 (In2Zn) 3.39 4.58 4.47 4.09 4.72 0.50", "Zn 52 (4 O) 3.43 14.4 -25.1 -25.3 -26.6 0.99", "O 141 (InZn2) 3.50 -5.19 3.56 3.40 3.66 0.46", "Ga 37 (4 O) 3.58 12.7 12.2 12.1 12.5 0.84", "O 144 (Ga2Zn) 3.70 5.58 5.68 5.31 5.86 0.31", "Zn 62 (4 O) 3.76 -21.4 26.2 26.3 27.0 0.93", "Ga 36 (5 O) 3.76 -7.0 -11.0 -11.0 -11.4 0.38", "O 110 (InGa2Zn) 3.76 -2.28 -2.84 -2.78 -2.91 0.59", "Zn 53 (5 O) 3.80 -22.6 -27.3 -27.8 -28.4 0.30", "O 77 (InZn3) 3.86 -2.48 -3.19 -2.96 -3.42 0.97", "In 4 (5 O) 3.92 325 320 315 341 0.50", "Ga 34 (4 O) 3.94 18.0 17.5 17.6 18.4 0.61", "Ga 39 (4 O) 3.95 21.7 23.7 23.6 24.7 0.15"]}, "run_times": ["r²SCAN ground state, with core levels and field gradients, in VASP, 2 runs (168 atoms): 560 to 653 s each on 16 vCPUs (Intel Xeon).", "LAK ground state, with core levels and field gradients, in VASP (168 atoms): 680 s on 16 vCPUs (Intel Xeon).", "HSE06 ground state, with core levels and field gradients, in VASP (168 atoms): 3,499 s on 16 vCPUs (AMD EPYC)."]}